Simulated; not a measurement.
{"formula": "SrHf4S8", "space_group": "C2/m", "property": "orbital make-up of the electronic states", "method": {"name": "r²SCAN+rVV10, with Löwdin's projections of the states", "program": "our DFT code", "known_error": "In our tests on 61 crystals, our DFT code and VASP agreed within 0.05 eV on a centre and 1 point on a share nine times in ten, but another choice of orbitals often changes a share by 10 to 60% of itself, and typically moves a centre by 0.1 eV, or by 0.3 for an early metal's d and 0.7 for a metal's p."}, "notes": ["Our DFT code projects the states on free atoms' orbitals, made orthogonal by Löwdin's method, and our own script averages over energy, so counts and shares are approximate.", "A shell's centre is the mean energy of the middle 80% of its filled states, over all its element's atoms, and its marks are the means around their 10% and 90% points. Its count includes its share of the bonds, so a formally empty shell has one too.", "Energies are from the Fermi level, and states are counted down to −17 eV. A shell may have gaps between its marks, so its centre is a mean and needn't be a level. Weight in a distant band can pull a mark far out, and the centre too.", "Densities of states are of both spins, and are converged to about 5%, except beside narrow peaks and in dips. Those at the Fermi level are averaged over about 0.1 eV, so beside a steep edge they take in its tail.", "The rest of the states lies in shells that aren't named, such as most elements' outer s, or in no orbital, as between the atoms. Most metals' empty p shells aren't projected on, so their neighbours' counts and shares take in part of that weight.", "The empty d shell of Sr is projected on for the shares, and not for the counts.", "The d shell of Sr is wide enough to take in part of the neighbours' states, so its weight at the Fermi level can be too high.", "These states are calculated without spin–orbit coupling, which would split Hf 5d."], "structure": {"cell": {"a": 12.45, "b": 7.191, "c": 9.471, "beta": 130.22}, "sites": [["Sr", "2a", 0, 0, 0], ["Hf", "4h", 0, 0.2557, 0.5], ["Hf", "4i", 0.258, 0, 0.5123], ["S", "4i", 0.0138, 0, 0.6992], ["S", "4i", 0.4783, 0, 0.2893], ["S", "8j", 0.2317, 0.2469, 0.2925]], "relaxed_in": "r²SCAN+rVV10", "starting_structure": "a calculated one from the Alexandria database"}, "values": {"filled_shells": {"Hf 5d": {"electrons_per_atom": 2.8, "centre_eV": null, "lower_mark_eV": null, "upper_mark_eV": -1.0}, "S 3p": {"electrons_per_atom": 4.7, "centre_eV": -4.33, "lower_mark_eV": -5.9, "upper_mark_eV": -2.9}}, "states_at_the_fermi_level_per_eV_per_atom": 0.33, "mean_states_per_eV_per_atom_in_ranges_from_the_fermi_level": {"−1.5 to 0 eV": 0.1, "−0.3 to 0 eV": 0.33, "0 to 0.3 eV": 0.37, "0 to 1.5 eV": 0.46}, "shares_at_the_fermi_level_percent": {"Hf 5d": 72, "S 3p": 17, "Sr 4d": 3, "the rest": 7}, "states_at_the_fermi_level_per_eV_per_atom_of_its_element": {"Sr 4d": 0.13, "Hf 5d": 0.78, "S 3p": 0.093}}, "ground_state": {"method": "r²SCAN+rVV10", "program": "our DFT code", "energy_above_hull_meV_per_atom": 24, "magnetic_order": "none"}, "notes_on_the_results": {"notes": ["Part of Hf 5d lies far down, among the s bands, which pull its lower mark down to −12.6 eV, and can pull its centre too, which comes out at −5.08 eV, so neither is given as a value.", "Within 1.5 eV of the Fermi level the density of states, per eV and atom and averaged over about 0.1 eV, is highest (0.65) at +0.75 eV. Unaveraged, it is under 0.002, as in a gap or a very light band, from about −1.92 to −0.57 eV.", "The remaining notes are on the crystal's structure and ground state.", "Another structure of this formula, one built by analogy with a form of BaHf₄S₈, in space group R-3m, lies 15 meV per atom below the crystal."]}, "run_times": {"this_property": ["Our DFT code, r²SCAN+rVV10 single point with density of states, 2 runs (13 atoms, 6×6×6 k-mesh, 12×12×12 k-mesh for the density of states): 81 to 90 s each on 16 vCPUs (AMD EPYC).", "Of these, the runs added for the analysis of the shells (methods run: r²SCAN+rVV10) used 24 vCPU-minutes.", "Of these, the runs added for the analysis of the Fermi level (methods run: r²SCAN+rVV10) used 22 vCPU-minutes.", "A calculation may also rest on runs that weren't added for it."]}}